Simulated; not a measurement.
{"formula": "Cs6AmS4", "space_group": "P6_3mc", "property": "magnetic ground state among collinear orders", "method": {"name": "r²SCAN+rVV10", "program": "dft", "known_error": "On compounds of Ce, Yb and the actinides in our tests, it told rightly whether a magnet has a net moment or is an antiferromagnet in 29 of 41, and gave moments to 30 of 43 that have no magnetic order."}, "notes": ["The moments are spins alone, and a site's is that within a sphere whose radius is about 0.4 of its atom's shortest bond.", "A label such as S1 counts that element's sites, in the structure's order.", "The values with spin–orbit coupling rest on a further run, with no atom moved and the spins started along c. All the others leave it out.", "Nearly all the compounds of Am from which the hull is built are copies of like elements' compounds, so a missing competing phase is likelier than usual.", "A partly filled 5f shell has several states in r²SCAN, and a calculation can end in one that is up to 0.1 eV per atom above the lowest, with another gap and another ranking of the magnetic orders. In our tests against measurement, r²SCAN bound trivalent americium too weakly, by about 0.8 eV for each Am atom, and tetravalent by 0.4. So it can make americium divalent where it really isn't.", "The moments on americium are the spins alone, without the orbital moment. In trivalent americium, the usual kind, the orbital moment cancels the spin, so americium may really have no moment.", "r²SCAN puts the filled 5f levels of americium too high and the empty ones too low, so the real gap may be much wider than r²SCAN's.", "With spin–orbit coupling a gap in r²SCAN+rVV10 is usually too narrow, so it needn't be nearer the real one than the gap without."], "caution": "Some of these results are doubtful; see the notes after them.", "values": {"magnetic_order": "antiferromagnetic", "kind_of_order_is_decided_in_this_method": false, "net_moment_μB_per_formula_unit": 0.0, "site_moments_μB": {"Am": [6.34, -6.34], "S1": [0.03, -0.03]}, "with_spin_orbit": {"sizes_of_spin_moments_μB": {"Am": 6.11}}, "without_it_on_the_same_k_points": {"sizes_of_spin_moments_μB": {"Am": 6.34}}, "list_of_orders": [{"order": "the ground state's order (spins opposed in all of the Am–Am pairs at 7.60 Å)", "energy_meV_per_magnetic_atom": -1.0}, {"order": "spins opposed in 2/3 of the Am–Am pairs at 7.60 Å", "energy_meV_per_magnetic_atom": -0.7}, {"order": "spins opposed in 1/3 of the Am–Am pairs at 7.60 Å", "energy_meV_per_magnetic_atom": -0.4}, {"order": "spins opposed in half of the Am–Am pairs at 7.60 Å", "energy_meV_per_magnetic_atom": 0.0}, {"order": "parallel spins", "energy_meV_per_magnetic_atom": 0}]}, "structure": {"cell": {"a": 11.035, "c": 8.295}, "sites": [["Cs", "6c", 0.1449, 0.8551, 0], ["Cs", "6c", 0.4702, 0.5298, 0.3084], ["Am", "2b", "1/3", "2/3", 0.6957], ["S", "2b", "1/3", "2/3", 0.0284], ["S", "6c", 0.1938, 0.8062, 0.5967]], "relaxed_in": "r²SCAN+rVV10", "starting_structure": "a guess, made by putting other elements into another crystal's structure, with its cell estimated from like compounds, by learned potentials and a fit to DFT's volumes"}, "ground_state": {"method": "r²SCAN+rVV10", "program": "dft", "energy_above_hull_meV_per_atom": 22}, "notes_on_the_results": {"notes": ["By their coarse meshes of k-points, the list's energies can be several meV off.", "The magnetic order is undecided, since the lowest states are too close to rank with confidence. One of them has a net moment of 7.0 μB per formula unit, and the values are for another. Spins are opposed in all of the Am–Am pairs at 7.60 Å and in none at 8.29 Å. The spins form alternating (001) layers, 4.1 Å apart. With its spins parallel, the net moment is 6.99 μB per formula unit, which counts the spin outside the spheres too. The spins lie 7.6 Å or more apart and hardly couple, so they would be paramagnetic at all but the lowest temperatures.", "This is the lowest state found from five collinear starts. The list's distances and energies, per Am, are from rougher runs with fewer k-points, on the structure relaxed from parallel spins. With the full k-points, and relaxed only where that promised a gain, this state lies 1.0 meV per Am below parallel spins. Relaxing this order promised next to no gain, so its structure is the one to which the parallel start relaxed."]}}